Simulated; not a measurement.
{"formula": "La2Ag6Al9", "space_group": "P6/mmm", "property": "relaxed structure and formation energy", "method": {"name": "r²SCAN", "program": "dft", "known_error": "On alloys and other crystals with few anions or none in our tests, it missed measured formation enthalpies by 0.05 eV per atom and volumes by 1.5% on average. Its competing phases and elements may have used any of our builds. Put on one zero, their energies agreed within 0.13 meV per atom in nine of ten, but about one magnetic run in fifty ended in another state."}, "notes": ["A learned potential took the relaxation's first steps, and DFT finished it. No distortion of lower symmetry was looked for, except any that an order of spins or orbitals brings, so the crystal may be unstable against one.", "The hull is built from a list of measured and predicted phases of these elements, in the same method. Most of those were relaxed by a learned potential and then loosely by DFT, which in a few left the potential's cell as it was.", "In our tests the cohesive energies of 22 transition metals missed by 0.4 eV per atom on average, and a compound carries its elements' errors in proportion.", "The states at the Fermi level are averaged over about 0.1 eV.", "A label such as Ag1 counts that element's sites, in the structure's order.", "The formation energy is relative to double hcp La, fcc Ag and fcc Al.", "Our list of phases has no other structure of this formula, so none was compared."], "values": {"formation_energy_eV_per_atom": -0.201, "energy_above_hull_meV_per_atom": 101, "cohesive_energy_eV_per_atom": 3.58, "band_gap_eV": 0.0, "states_at_fermi_level_per_eV_per_atom": 0.3, "unenhanced_sommerfeld_coefficient_mJ_per_K2_per_mol_of_atoms": 0.71, "density_g_per_cm3": 5.51, "volume_Å3_per_atom": 20.69, "magnetic_order": "none", "dimensions_of_bonding": 3, "is_polar": false, "nearest_neighbours_Å": {"Ag–Al": 2.68, "La–Ag": 3.2}, "neighbours": {"La": "6 Ag at 3.20 Å and 12 Al (6 at 3.52 and 6 at 3.59 Å)", "Ag1": "6 Al at 2.68 Å and 3 Ag at 3.20 Å", "Ag2": "6 Al (3 at 2.73 and 3 at 2.75 Å), 3 Ag at 3.20 Å and 3 La at 3.20 Å", "Al1": "4 Ag at 2.73 Å, 4 Al at 2.77 Å and 4 La at 3.52 Å [icosahedron]", "Al2": "4 Ag (2 at 2.68 and 2 at 2.75 Å), 4 Al at 2.77 Å and 2 La at 3.59 Å"}, "lowest_mixture_of_other_formulas": [{"formula": "LaAg2Al3", "space_group": "P6/mmm", "share_of_atoms": 0.565, "formation_energy_eV_per_atom": -0.414, "structure_is_from": "Alexandria"}, {"formula": "LaAg7Al5", "space_group": "Imm2", "share_of_atoms": 0.306, "formation_energy_eV_per_atom": -0.223, "structure_is_from": "Alexandria"}, {"formula": "Al", "share_of_atoms": 0.129}], "energy_above_that_mixture_meV_per_atom": 101}, "structure": {"cell": {"a": 5.548, "c": 13.194}, "sites": [["La", "2e", 0, 0, 0.3357], ["Ag", "2c", "1/3", "2/3", 0], ["Ag", "4h", "1/3", "2/3", 0.3323], ["Al", "3g", 0.5, 0, 0.5], ["Al", "6i", 0.5, 0, 0.1629]], "relaxed_in": "r²SCAN", "before_relaxation": {"source": "a calculated one from the Alexandria database", "space_group": "P6/mmm", "cell": {"a": 5.568, "c": 13.347}, "sites": [["La", "2e", 0, 0, 0.3358], ["Ag", "2c", "1/3", "2/3", 0], ["Ag", "4h", "1/3", "2/3", 0.3325], ["Al", "3g", 0.5, 0, 0.5], ["Al", "6i", 0.5, 0, 0.1637]]}}, "notes_on_the_results": {"notes": ["No lower state came from starting with parallel spins."]}, "run_times": {"relaxation_and_ground_state": ["The learned potential PET-MAD, first guess at the structure, which DFT may not use (17 atoms): 10 s on 4 vCPUs (AMD EPYC).", "r²SCAN single point, 5 runs (17 atoms): from 13 s to 27 s (both of those: 147 k-points, spin-polarised, light settings) on 4 vCPUs, summing to 89 s.", "r²SCAN relaxation (17 atoms, 147 k-points, 5 steps): 11 s on 16 vCPUs (Intel Xeon).", "r²SCAN single point with band energies (17 atoms, 147 k-points, bands at 71 k-points): 19 s on 16 vCPUs (Intel Xeon).", "Together these used 15 vCPU-minutes."]}}